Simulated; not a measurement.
{"material": "amorphous Zr₀.₇La₀.₃O₁.₈₅ on 4H-SiC", "family": "amorphous insulators on GaN and silicon carbide", "design": {"channel": "4H-SiC", "host": "Zr", "guest": "La", "share": 0.3, "nitrogen": 0}, "what": "one periodic stack of amorphous Zr₀.₇La₀.₃O₁.₈₅ and 4H-SiC(0001), with two interfaces", "formula": "La10Zr23C120H24O73Si120", "method": "Quenched from the melt with the learned potential PET-MAD, and partly relaxed in r²SCAN with the channel's inner planes held. The barriers use this stack's line-up, HSE06 edges for the channel, and dielectric-dependent PBE0 edges for the vibrating glass. The channel is two mirrored halves, whose backs are capped with hydrogen and face each other across a gap.", "check_against_measurements": {"summary": "Barriers for holes were compared with 18 photoemission values from three groups, mostly of simple oxides on GaN. A change of insulator within one group's values was 0.63 eV off, against 1.03 eV for predicting no change, but among the metal oxides alone it was hardly better than predicting no change. Barriers for electrons failed the same check (1.6 eV off, no better than no change), and oxynitrides, the interface's own dipole and the other properties are unchecked.", "properties": {"barrier for holes": {"bar": "missed, with an error in a change of 0.63 eV, where 0.5 was allowed and predicting no change gives 1.03", "least_change_taken_as_resolved": "0.65 eV"}}, "failed": {"barrier for electrons": "an error in a change of 1.63 eV, against a bar of 0.50 and 1.60 for predicting no change"}}, "known_limit": "Against 12 measured cases on GaN and SiC, ten of this method's conduction edges were within about 0.8 eV, as often high as low. MgO's was about 3 eV too low, and that of an oxide of Al and Ti 1.5 eV too high. So a change in the barrier for electrons between insulators was no better than predicting none.", "caveats": ["By our own rule, a cell is partly crystallised if its cations' strongest Bragg peak is over half a perfect crystal's. Glassy ones have 0.15 to 0.4 of it, and some lie between.", "The hybrid's gaps of these glasses can miss those of real films by about 2 eV either way. Silica's is 9.9 eV against a measured 8.9 (Afanas'ev and Stesmans, 2000), and MgO's barriers on GaN are 2.3 eV for holes and 0.1 for electrons, against a measured 1.2 and 2.8 (Supardan and colleagues, 2019)."], "quench_ps": 13.8, "partly_crystallised": false, "strongest_bragg_peak_of_the_cations": 0.277, "barriers_ev": {"electrons": 0.356, "holes": 2.237}, "r2scan_gap_at_one_k_point_ev": 2.424, "largest_force_left_ev_angstrom": 0.118, "structure_from_learned_potential": {"lattice_angstrom": [[9.228, 5.328, 0.0], [-9.228, 5.328, 0.0], [0.0, 0.0, 44.815]], "sites_fractional": [["Si", 0.9994, 0.4991, 0.6119], ["Si", 0.1659, 0.8312, 0.6115], ["Si", 0.0016, 0.0022, 0.6118], ["Si", 0.1673, 0.3342, 0.6124], ["Si", 0.334, 0.67, 0.612], ["Si", 0.3325, 0.168, 0.6106], ["Si", 0.4978, 0.499, 0.6114], ["Si", 0.6663, 0.8341, 0.6116], ["Si", 0.5045, 0.002, 0.6106], ["Si", 0.6668, 0.3334, 0.6124], ["Si", 0.8314, 0.6676, 0.6126], ["Si", 0.8344, 0.1694, 0.6116], ["C", 0.1659, 0.6662, 0.5974], ["C", 0.3336, 0.0, 0.598], ["C", 0.1667, 0.1678, 0.5974], ["C", 0.3329, 0.5016, 0.5981], ["C", 0.5009, 0.8343, 0.5974], ["C", 0.5005, 0.3332, 0.5977], ["C", 0.6658, 0.6664, 0.5978], ["C", 0.8341, 0.0014, 0.5979], ["C", 0.6682, 0.1695, 0.5972], ["C", 0.8324, 0.501, 0.5986], ["C", 0.9993, 0.833, 0.5984], ["C", 0.0015, 0.3343, 0.5978], ["Si", 0.1664, 0.6664, 0.5554], ["Si", 0.3332, 0.9998, 0.5554], ["Si", 0.1664, 0.1669, 0.5553], ["Si", 0.333, 0.5003, 0.5557], ["Si", 0.5001, 0.8333, 0.5553], ["Si", 0.5003, 0.3333, 0.5554], ["Si", 0.6665, 0.6666, 0.5555], ["Si", 0.8334, 0.0003, 0.5556], ["Si", 0.667, 0.1674, 0.5553], ["Si", 0.833, 0.5003, 0.5558], ["Si", 0.9995, 0.8329, 0.5557], ["Si", 0.0005, 0.3336, 0.5556], ["C", 0.1667, 0.5, 0.5414], ["C", 0.3333, 0.8333, 0.5414], ["C", 0.1667, 1.0, 0.5414], ["C", 0.3333, 0.3333, 0.5414], ["C", 0.5, 0.6667, 0.5414], ["C", 0.5, 0.1667, 0.5414], ["C", 0.6667, 0.5, 0.5414], ["C", 0.8333, 0.8333, 0.5414], ["C", 0.6667, 1.0, 0.5414], ["C", 0.8333, 0.3333, 0.5414], ["C", 0.0, 0.6667, 0.5414], ["C", 0.0, 0.1667, 0.5414], ["Si", 0.1667, 0.5, 0.4991], ["Si", 0.3333, 0.8333, 0.4991], ["Si", 0.1667, 1.0, 0.4991], ["Si", 0.3333, 0.3333, 0.4991], ["Si", 0.5, 0.6667, 0.4991], ["Si", 0.5, 0.1667, 0.4991], ["Si", 0.6667, 0.5, 0.4991], ["Si", 0.8333, 0.8333, 0.4991], ["Si", 0.6667, 1.0, 0.4991], ["Si", 0.8333, 0.3333, 0.4991], ["Si", 0.0, 0.6667, 0.4991], ["Si", 0.0, 0.1667, 0.4991], ["C", 0.1667, 0.6667, 0.4851], ["C", 0.3333, 0.0, 0.4851], ["C", 0.1667, 0.1667, 0.4851], ["C", 0.3333, 0.5, 0.4851], ["C", 0.5, 0.8333, 0.4851], ["C", 0.5, 0.3333, 0.4851], ["C", 0.6667, 0.6667, 0.4851], ["C", 0.8333, 0.0, 0.4851], ["C", 0.6667, 0.1667, 0.4851], ["C", 0.8333, 0.5, 0.4851], ["C", 0.0, 0.8333, 0.4851], ["C", 0.0, 0.3333, 0.4851], ["Si", 0.1667, 0.6667, 0.4429], ["Si", 0.3333, 0.0, 0.4429], ["Si", 0.1667, 0.1667, 0.4429], ["Si", 0.3333, 0.5, 0.4429], ["Si", 0.5, 0.8333, 0.4429], ["Si", 0.5, 0.3333, 0.4429], ["Si", 0.6667, 0.6667, 0.4429], ["Si", 0.8333, 0.0, 0.4429], ["Si", 0.6667, 0.1667, 0.4429], ["Si", 0.8333, 0.5, 0.4429], ["Si", 0.0, 0.8333, 0.4429], ["Si", 0.0, 0.3333, 0.4429], ["C", 1.0, 0.5, 0.429], ["C", 0.1667, 0.8333, 0.429], ["C", 0.0, 0.0, 0.429], ["C", 0.1667, 0.3333, 0.429], ["C", 0.3333, 0.6667, 0.429], ["C", 0.3333, 0.1667, 0.429], ["C", 0.5, 0.5, 0.429], ["C", 0.6667, 0.8333, 0.429], ["C", 0.5, 1.0, 0.429], ["C", 0.6667, 0.3333, 0.429], ["C", 0.8333, 0.6667, 0.429], ["C", 0.8333, 0.1667, 0.429], ["Si", 1.0, 0.5, 0.3868], ["Si", 0.1667, 0.8333, 0.3868], ["Si", 0.0, 0.0, 0.3868], ["Si", 0.1667, 0.3333, 0.3868], ["Si", 0.3333, 0.6667, 0.3868], ["Si", 0.3333, 0.1667, 0.3868], ["Si", 0.5, 0.5, 0.3868], ["Si", 0.6667, 0.8333, 0.3868], ["Si", 0.5, 1.0, 0.3868], ["Si", 0.6667, 0.3333, 0.3868], ["Si", 0.8333, 0.6667, 0.3868], ["Si", 0.8333, 0.1667, 0.3868], ["C", 0.1667, 0.6667, 0.3727], ["C", 0.3333, 0.0, 0.3727], ["C", 0.1667, 0.1667, 0.3727], ["C", 0.3333, 0.5, 0.3727], ["C", 0.5, 0.8333, 0.3727], ["C", 0.5, 0.3333, 0.3727], ["C", 0.6667, 0.6667, 0.3727], ["C", 0.8333, 0.0, 0.3727], ["C", 0.6667, 0.1667, 0.3727], ["C", 0.8333, 0.5, 0.3727], ["C", 0.0, 0.8333, 0.3727], ["C", 0.0, 0.3333, 0.3727], ["H", 0.1667, 0.6667, 0.3488], ["H", 0.3333, 0.0, 0.3488], ["H", 0.1667, 0.1667, 0.3488], ["H", 0.3333, 0.5, 0.3488], ["H", 0.5, 0.8333, 0.3488], ["H", 0.5, 0.3333, 0.3488], ["H", 0.6667, 0.6667, 0.3488], ["H", 0.8333, 0.0, 0.3488], ["H", 0.6667, 0.1667, 0.3488], ["H", 0.8333, 0.5, 0.3488], ["H", 0.0, 0.8333, 0.3488], ["H", 0.0, 0.3333, 0.3488], ["Si", 0.9987, 0.5031, 0.002], ["Si", 0.1646, 0.8385, 0.0005], ["Si", 0.9923, 0.9936, 0.0001], ["Si", 0.1591, 0.3308, 0.9981], ["Si", 0.334, 0.6661, 0.9978], ["Si", 0.3309, 0.1659, 0.0], ["Si", 0.5012, 0.4939, 0.9966], ["Si", 0.6645, 0.8279, 0.0003], ["Si", 0.4946, 0.9995, 0.0007], ["Si", 0.6671, 0.3302, 0.0017], ["Si", 0.8318, 0.6633, 0.0011], ["Si", 0.8247, 0.1574, 0.001], ["C", 0.1685, 0.6697, 0.013], ["C", 0.33, 0.0007, 0.0149], ["C", 0.161, 0.1647, 0.0128], ["C", 0.3322, 0.4967, 0.0111], ["C", 0.4982, 0.8312, 0.0133], ["C", 0.4989, 0.3313, 0.0135], ["C", 0.6625, 0.6608, 0.0135], ["C", 0.8292, 0.9949, 0.0145], ["C", 0.6634, 0.1628, 0.015], ["C", 0.8321, 0.4987, 0.0153], ["C", 0.9968, 0.8315, 0.0148], ["C", 0.9944, 0.3308, 0.0135], ["Si", 0.1677, 0.6677, 0.0559], ["Si", 0.3327, 0.0003, 0.0565], ["Si", 0.1656, 0.1665, 0.0556], ["Si", 0.3336, 0.4995, 0.0549], ["Si", 0.4994, 0.8325, 0.0558], ["Si", 0.4996, 0.3334, 0.0559], ["Si", 0.6652, 0.6651, 0.0559], ["Si", 0.8326, 0.999, 0.0565], ["Si", 0.6661, 0.1659, 0.0567], ["Si", 0.8332, 0.4999, 0.0569], ["Si", 0.9996, 0.8334, 0.0566], ["Si", 0.9992, 0.3328, 0.0561], ["C", 0.1667, 0.5, 0.0701], ["C", 0.3333, 0.8333, 0.0701], ["C", 0.1667, 1.0, 0.0701], ["C", 0.3333, 0.3333, 0.0701], ["C", 0.5, 0.6667, 0.0701], ["C", 0.5, 0.1667, 0.0701], ["C", 0.6667, 0.5, 0.0701], ["C", 0.8333, 0.8333, 0.0701], ["C", 0.6667, 1.0, 0.0701], ["C", 0.8333, 0.3333, 0.0701], ["C", 0.0, 0.6667, 0.0701], ["C", 0.0, 0.1667, 0.0701], ["Si", 0.1667, 0.5, 0.1124], ["Si", 0.3333, 0.8333, 0.1124], ["Si", 0.1667, 1.0, 0.1124], ["Si", 0.3333, 0.3333, 0.1124], ["Si", 0.5, 0.6667, 0.1124], ["Si", 0.5, 0.1667, 0.1124], ["Si", 0.6667, 0.5, 0.1124], ["Si", 0.8333, 0.8333, 0.1124], ["Si", 0.6667, 1.0, 0.1124], ["Si", 0.8333, 0.3333, 0.1124], ["Si", 0.0, 0.6667, 0.1124], ["Si", 0.0, 0.1667, 0.1124], ["C", 0.1667, 0.6667, 0.1264], ["C", 0.3333, 0.0, 0.1264], ["C", 0.1667, 0.1667, 0.1264], ["C", 0.3333, 0.5, 0.1264], ["C", 0.5, 0.8333, 0.1264], ["C", 0.5, 0.3333, 0.1264], ["C", 0.6667, 0.6667, 0.1264], ["C", 0.8333, 0.0, 0.1264], ["C", 0.6667, 0.1667, 0.1264], ["C", 0.8333, 0.5, 0.1264], ["C", 0.0, 0.8333, 0.1264], ["C", 0.0, 0.3333, 0.1264], ["Si", 0.1667, 0.6667, 0.1686], ["Si", 0.3333, 0.0, 0.1686], ["Si", 0.1667, 0.1667, 0.1686], ["Si", 0.3333, 0.5, 0.1686], ["Si", 0.5, 0.8333, 0.1686], ["Si", 0.5, 0.3333, 0.1686], ["Si", 0.6667, 0.6667, 0.1686], ["Si", 0.8333, 0.0, 0.1686], ["Si", 0.6667, 0.1667, 0.1686], ["Si", 0.8333, 0.5, 0.1686], ["Si", 0.0, 0.8333, 0.1686], ["Si", 0.0, 0.3333, 0.1686], ["C", 1.0, 0.5, 0.1825], ["C", 0.1667, 0.8333, 0.1825], ["C", 0.0, 0.0, 0.1825], ["C", 0.1667, 0.3333, 0.1825], ["C", 0.3333, 0.6667, 0.1825], ["C", 0.3333, 0.1667, 0.1825], ["C", 0.5, 0.5, 0.1825], ["C", 0.6667, 0.8333, 0.1825], ["C", 0.5, 1.0, 0.1825], ["C", 0.6667, 0.3333, 0.1825], ["C", 0.8333, 0.6667, 0.1825], ["C", 0.8333, 0.1667, 0.1825], ["Si", 1.0, 0.5, 0.2247], ["Si", 0.1667, 0.8333, 0.2247], ["Si", 0.0, 0.0, 0.2247], ["Si", 0.1667, 0.3333, 0.2247], ["Si", 0.3333, 0.6667, 0.2247], ["Si", 0.3333, 0.1667, 0.2247], ["Si", 0.5, 0.5, 0.2247], ["Si", 0.6667, 0.8333, 0.2247], ["Si", 0.5, 1.0, 0.2247], ["Si", 0.6667, 0.3333, 0.2247], ["Si", 0.8333, 0.6667, 0.2247], ["Si", 0.8333, 0.1667, 0.2247], ["C", 0.1667, 0.6667, 0.2388], ["C", 0.3333, 0.0, 0.2388], ["C", 0.1667, 0.1667, 0.2388], ["C", 0.3333, 0.5, 0.2388], ["C", 0.5, 0.8333, 0.2388], ["C", 0.5, 0.3333, 0.2388], ["C", 0.6667, 0.6667, 0.2388], ["C", 0.8333, 0.0, 0.2388], ["C", 0.6667, 0.1667, 0.2388], ["C", 0.8333, 0.5, 0.2388], ["C", 0.0, 0.8333, 0.2388], ["C", 0.0, 0.3333, 0.2388], ["H", 0.1667, 0.6667, 0.2627], ["H", 0.3333, 0.0, 0.2627], ["H", 0.1667, 0.1667, 0.2627], ["H", 0.3333, 0.5, 0.2627], ["H", 0.5, 0.8333, 0.2627], ["H", 0.5, 0.3333, 0.2627], ["H", 0.6667, 0.6667, 0.2627], ["H", 0.8333, 0.0, 0.2627], ["H", 0.6667, 0.1667, 0.2627], ["H", 0.8333, 0.5, 0.2627], ["H", 0.0, 0.8333, 0.2627], ["H", 0.0, 0.3333, 0.2627], ["Zr", 0.1742, 0.1217, 0.8096], ["O", 0.819, 0.6716, 0.6501], ["O", 0.511, 0.8015, 0.7462], ["O", 0.1746, 0.8291, 0.6487], ["O", 0.0114, 0.7454, 0.8242], ["La", 0.2404, 0.4894, 0.7493], ["O", 0.4788, 0.1768, 0.8471], ["O", 0.1611, 0.8577, 0.964], ["O", 0.7489, 0.5865, 0.9093], ["Zr", 0.155, 0.6334, 0.6772], ["O", 0.6811, 0.3334, 0.9656], ["O", 0.0097, 0.6151, 0.7107], ["O", 0.2721, 0.0904, 0.7039], ["O", 0.5093, 0.481, 0.9593], ["Zr", 0.8725, 0.4636, 0.7409], ["O", 0.0425, 0.6589, 0.8837], ["O", 0.5958, 0.8627, 0.8211], ["O", 0.0137, 0.4468, 0.7704], ["O", 0.9584, 0.9338, 0.7145], ["O", 0.7075, 0.3933, 0.707], ["O", 0.6632, 0.7907, 0.9034], ["O", 0.6804, 0.685, 0.6989], ["O", 0.6695, 0.3369, 0.6499], ["Zr", 0.4542, 0.8424, 0.7844], ["O", 0.5832, 0.9731, 0.8766], ["O", 0.8182, 0.1456, 0.9641], ["O", 0.7549, 0.4237, 0.8632], ["O", 0.0021, 0.5008, 0.6483], ["Zr", 0.5669, 0.2408, 0.8047], ["La", 0.811, 0.9732, 0.8672], ["Zr", 0.4432, 0.7653, 0.8545], ["Zr", 0.6252, 0.3834, 0.9273], ["O", 0.4858, 0.0017, 0.965], ["Zr", 0.0892, 0.6407, 0.8011], ["O", 0.4851, 0.4052, 0.8943], ["Zr", 0.0368, 0.8285, 0.8669], ["O", 0.8134, 0.7562, 0.853], ["O", 0.175, 0.3279, 0.6488], ["La", 0.121, 0.8485, 0.7351], ["O", 0.2218, 0.9473, 0.9024], ["La", 0.1696, 0.7057, 0.928], ["O", 0.5132, 0.0102, 0.6474], ["La", 0.4828, 0.2281, 0.7355], ["O", 0.0, 0.5108, 0.9646], ["O", 0.2883, 0.8334, 0.6997], ["La", 0.5426, 0.8955, 0.93], ["O", 0.172, 0.3054, 0.795], ["La", 0.8577, 0.8138, 0.7944], ["O", 0.9575, 0.034, 0.8236], ["Zr", 0.9236, 0.1051, 0.7262], ["Zr", 0.9559, 0.4447, 0.8723], ["O", 0.2979, 0.7549, 0.826], ["O", 0.6929, 0.3472, 0.7682], ["O", 0.8705, 0.2204, 0.8683], ["O", 0.9589, 0.905, 0.9041], ["La", 0.9205, 0.233, 0.8044], ["Zr", 0.6513, 0.5529, 0.8645], ["O", 0.2089, 0.2024, 0.9098], ["Zr", 0.1579, 0.0316, 0.9365], ["O", 0.3848, 0.2549, 0.7891], ["O", 0.0016, 0.9985, 0.6484], ["La", 0.3233, 0.4612, 0.9223], ["Zr", 0.6434, 0.5058, 0.6781], ["O", 0.5368, 0.0954, 0.7009], ["O", 0.1373, 0.2553, 0.7178], ["O", 0.137, 0.3333, 0.9613], ["O", 0.3379, 0.6695, 0.9607], ["O", 0.321, 0.165, 0.9636], ["O", 0.704, 0.1923, 0.8245], ["Zr", 0.2606, 0.2694, 0.682], ["O", 0.3572, 0.7098, 0.8981], ["O", 0.4722, 0.5889, 0.8526], ["O", 0.0362, 0.4743, 0.8313], ["O", 0.5966, 0.4665, 0.8215], ["O", 0.0853, 0.4418, 0.9086], ["O", 0.9781, 0.9751, 0.963], ["O", 0.0917, 0.9643, 0.7787], ["O", 0.2671, 0.5678, 0.7021], ["Zr", 0.8386, 0.8642, 0.6761], ["O", 0.7631, 0.0019, 0.6957], ["Zr", 0.3481, 0.004, 0.6721], ["O", 0.4765, 0.0489, 0.7805], ["O", 0.8623, 0.0545, 0.7668], ["Zr", 0.3343, 0.1745, 0.8779], ["O", 0.5126, 0.1872, 0.9048], ["O", 0.9365, 0.6531, 0.7675], ["O", 0.4937, 0.4845, 0.6479], ["O", 0.3934, 0.5955, 0.79], ["La", 0.5082, 0.7963, 0.695], ["Zr", 0.7965, 0.7738, 0.9332], ["O", 0.4482, 0.3887, 0.7036], ["O", 0.8301, 0.1814, 0.6476], ["O", 0.3324, 0.6813, 0.6483], ["Zr", 0.6506, 0.1891, 0.8705], ["O", 0.237, 0.7385, 0.7682], ["O", 0.7928, 0.3287, 0.9124], ["O", 0.8342, 0.6618, 0.965], ["O", 0.3273, 0.1651, 0.6479], ["O", 0.6728, 0.8234, 0.9635], ["Zr", 0.3939, 0.4436, 0.8152], ["O", 0.1851, 0.0142, 0.8482], ["Zr", 0.938, 0.3305, 0.9419], ["Zr", 0.7327, 0.2171, 0.6816], ["O", 0.8728, 0.279, 0.7176], ["O", 0.284, 0.2846, 0.8462], ["O", 0.6678, 0.8327, 0.648]]}, "structure_after_r2scan": {"lattice_angstrom": [[9.228, 5.328, 0.0], [-9.228, 5.328, 0.0], [0.0, 0.0, 44.815]], "sites_fractional": [["Si", 0.0012, 0.5001, 0.612], ["Si", 0.1676, 0.8325, 0.6114], ["Si", 0.0027, 0.0026, 0.6113], ["Si", 0.1686, 0.3344, 0.6123], ["Si", 0.3357, 0.6703, 0.6116], ["Si", 0.3335, 0.169, 0.6102], ["Si", 0.4989, 0.499, 0.6116], ["Si", 0.6683, 0.835, 0.6116], ["Si", 0.505, 0.001, 0.6101], ["Si", 0.6681, 0.334, 0.6121], ["Si", 0.8333, 0.6686, 0.6123], ["Si", 0.8354, 0.1701, 0.6113], ["C", 0.1672, 0.667, 0.5975], ["C", 0.3348, 0.0009, 0.5978], ["C", 0.1677, 0.1684, 0.5972], ["C", 0.3342, 0.5019, 0.5981], ["C", 0.5025, 0.8342, 0.5971], ["C", 0.5017, 0.334, 0.5975], ["C", 0.6666, 0.6667, 0.5979], ["C", 0.8352, 0.0022, 0.5978], ["C", 0.6687, 0.1694, 0.5971], ["C", 0.8343, 0.5017, 0.5986], ["C", 0.001, 0.8337, 0.5982], ["C", 0.0028, 0.3351, 0.5978], ["Si", 0.1665, 0.6664, 0.5555], ["Si", 0.3334, 1.0, 0.5553], ["Si", 0.1665, 0.167, 0.5552], ["Si", 0.3333, 0.5003, 0.5557], ["Si", 0.5005, 0.8332, 0.5552], ["Si", 0.5005, 0.3334, 0.5554], ["Si", 0.6665, 0.6665, 0.5556], ["Si", 0.8336, 0.0004, 0.5556], ["Si", 0.6671, 0.1674, 0.5552], ["Si", 0.8334, 0.5003, 0.5558], ["Si", 0.9999, 0.8329, 0.5556], ["Si", 0.0008, 0.3337, 0.5556], ["C", 0.1667, 0.5, 0.5414], ["C", 0.3333, 0.8333, 0.5414], ["C", 0.1667, 1.0, 0.5414], ["C", 0.3333, 0.3333, 0.5414], ["C", 0.5, 0.6667, 0.5414], ["C", 0.5, 0.1667, 0.5414], ["C", 0.6667, 0.5, 0.5414], ["C", 0.8333, 0.8333, 0.5414], ["C", 0.6667, 1.0, 0.5414], ["C", 0.8333, 0.3333, 0.5414], ["C", 0.0, 0.6667, 0.5414], ["C", 0.0, 0.1667, 0.5414], ["Si", 0.1667, 0.5, 0.4991], ["Si", 0.3333, 0.8333, 0.4991], ["Si", 0.1667, 1.0, 0.4991], ["Si", 0.3333, 0.3333, 0.4991], ["Si", 0.5, 0.6667, 0.4991], ["Si", 0.5, 0.1667, 0.4991], ["Si", 0.6667, 0.5, 0.4991], ["Si", 0.8333, 0.8333, 0.4991], ["Si", 0.6667, 1.0, 0.4991], ["Si", 0.8333, 0.3333, 0.4991], ["Si", 0.0, 0.6667, 0.4991], ["Si", 0.0, 0.1667, 0.4991], ["C", 0.1667, 0.6667, 0.4851], ["C", 0.3333, 0.0, 0.4851], ["C", 0.1667, 0.1667, 0.4851], ["C", 0.3333, 0.5, 0.4851], ["C", 0.5, 0.8333, 0.4851], ["C", 0.5, 0.3333, 0.4851], ["C", 0.6667, 0.6667, 0.4851], ["C", 0.8333, 0.0, 0.4851], ["C", 0.6667, 0.1667, 0.4851], ["C", 0.8333, 0.5, 0.4851], ["C", 0.0, 0.8333, 0.4851], ["C", 0.0, 0.3333, 0.4851], ["Si", 0.1667, 0.6667, 0.4429], ["Si", 0.3333, 0.0, 0.4429], ["Si", 0.1667, 0.1667, 0.4429], ["Si", 0.3333, 0.5, 0.4429], ["Si", 0.5, 0.8333, 0.4429], ["Si", 0.5, 0.3333, 0.4429], ["Si", 0.6667, 0.6667, 0.4429], ["Si", 0.8333, 0.0, 0.4429], ["Si", 0.6667, 0.1667, 0.4429], ["Si", 0.8333, 0.5, 0.4429], ["Si", 0.0, 0.8333, 0.4429], ["Si", 0.0, 0.3333, 0.4429], ["C", 1.0, 0.5, 0.429], ["C", 0.1667, 0.8333, 0.429], ["C", 0.0, 0.0, 0.429], ["C", 0.1667, 0.3333, 0.429], ["C", 0.3333, 0.6667, 0.429], ["C", 0.3333, 0.1667, 0.429], ["C", 0.5, 0.5, 0.429], ["C", 0.6667, 0.8333, 0.429], ["C", 0.5, 1.0, 0.429], ["C", 0.6667, 0.3333, 0.429], ["C", 0.8333, 0.6667, 0.429], ["C", 0.8333, 0.1667, 0.429], ["Si", 1.0, 0.5, 0.3868], ["Si", 0.1667, 0.8333, 0.3868], ["Si", 0.0, 0.0, 0.3868], ["Si", 0.1667, 0.3333, 0.3868], ["Si", 0.3333, 0.6667, 0.3868], ["Si", 0.3333, 0.1667, 0.3868], ["Si", 0.5, 0.5, 0.3868], ["Si", 0.6667, 0.8333, 0.3868], ["Si", 0.5, 1.0, 0.3868], ["Si", 0.6667, 0.3333, 0.3868], ["Si", 0.8333, 0.6667, 0.3868], ["Si", 0.8333, 0.1667, 0.3868], ["C", 0.1667, 0.6667, 0.3727], ["C", 0.3333, 0.0, 0.3727], ["C", 0.1667, 0.1667, 0.3727], ["C", 0.3333, 0.5, 0.3727], ["C", 0.5, 0.8333, 0.3727], ["C", 0.5, 0.3333, 0.3727], ["C", 0.6667, 0.6667, 0.3727], ["C", 0.8333, 0.0, 0.3727], ["C", 0.6667, 0.1667, 0.3727], ["C", 0.8333, 0.5, 0.3727], ["C", 0.0, 0.8333, 0.3727], ["C", 0.0, 0.3333, 0.3727], ["H", 0.1667, 0.6667, 0.3488], ["H", 0.3333, 0.0, 0.3488], ["H", 0.1667, 0.1667, 0.3488], ["H", 0.3333, 0.5, 0.3488], ["H", 0.5, 0.8333, 0.3488], ["H", 0.5, 0.3333, 0.3488], ["H", 0.6667, 0.6667, 0.3488], ["H", 0.8333, 0.0, 0.3488], ["H", 0.6667, 0.1667, 0.3488], ["H", 0.8333, 0.5, 0.3488], ["H", 0.0, 0.8333, 0.3488], ["H", 0.0, 0.3333, 0.3488], ["Si", 0.0004, 0.5051, 0.0014], ["Si", 0.1644, 0.8387, 0.0002], ["Si", 0.9956, 0.9958, 0.0001], ["Si", 0.166, 0.3315, 0.9995], ["Si", 0.335, 0.6632, 0.9986], ["Si", 0.334, 0.1673, 0.0008], ["Si", 0.5014, 0.4977, 0.9985], ["Si", 0.6664, 0.83, 1.0], ["Si", 0.4914, 0.9939, 0.9999], ["Si", 0.6651, 0.3311, 0.0003], ["Si", 0.831, 0.6634, 0.0011], ["Si", 0.8268, 0.1601, 0.9999], ["C", 0.1694, 0.6706, 0.013], ["C", 0.331, 0.0002, 0.0149], ["C", 0.1635, 0.1645, 0.0135], ["C", 0.3329, 0.4968, 0.0132], ["C", 0.4993, 0.8304, 0.0134], ["C", 0.5003, 0.333, 0.0141], ["C", 0.6646, 0.6641, 0.0141], ["C", 0.8316, 0.9982, 0.014], ["C", 0.6623, 0.1622, 0.0134], ["C", 0.8321, 0.4979, 0.0146], ["C", 0.9968, 0.8318, 0.0147], ["C", 0.9972, 0.3323, 0.0127], ["Si", 0.1677, 0.668, 0.0558], ["Si", 0.3329, 1.0, 0.0564], ["Si", 0.1659, 0.1662, 0.0559], ["Si", 0.3336, 0.4994, 0.0556], ["Si", 0.4998, 0.8324, 0.0557], ["Si", 0.5001, 0.3335, 0.0561], ["Si", 0.6657, 0.666, 0.0561], ["Si", 0.833, 0.9995, 0.0562], ["Si", 0.6656, 0.1655, 0.0559], ["Si", 0.8329, 0.4995, 0.0565], ["Si", 0.9996, 0.8333, 0.0564], ["Si", 0.9993, 0.3328, 0.0558], ["C", 0.1667, 0.5, 0.0701], ["C", 0.3333, 0.8333, 0.0701], ["C", 0.1667, 1.0, 0.0701], ["C", 0.3333, 0.3333, 0.0701], ["C", 0.5, 0.6667, 0.0701], ["C", 0.5, 0.1667, 0.0701], ["C", 0.6667, 0.5, 0.0701], ["C", 0.8333, 0.8333, 0.0701], ["C", 0.6667, 1.0, 0.0701], ["C", 0.8333, 0.3333, 0.0701], ["C", 0.0, 0.6667, 0.0701], ["C", 0.0, 0.1667, 0.0701], ["Si", 0.1667, 0.5, 0.1124], ["Si", 0.3333, 0.8333, 0.1124], ["Si", 0.1667, 1.0, 0.1124], ["Si", 0.3333, 0.3333, 0.1124], ["Si", 0.5, 0.6667, 0.1124], ["Si", 0.5, 0.1667, 0.1124], ["Si", 0.6667, 0.5, 0.1124], ["Si", 0.8333, 0.8333, 0.1124], ["Si", 0.6667, 1.0, 0.1124], ["Si", 0.8333, 0.3333, 0.1124], ["Si", 0.0, 0.6667, 0.1124], ["Si", 0.0, 0.1667, 0.1124], ["C", 0.1667, 0.6667, 0.1264], ["C", 0.3333, 0.0, 0.1264], ["C", 0.1667, 0.1667, 0.1264], ["C", 0.3333, 0.5, 0.1264], ["C", 0.5, 0.8333, 0.1264], ["C", 0.5, 0.3333, 0.1264], ["C", 0.6667, 0.6667, 0.1264], ["C", 0.8333, 0.0, 0.1264], ["C", 0.6667, 0.1667, 0.1264], ["C", 0.8333, 0.5, 0.1264], ["C", 0.0, 0.8333, 0.1264], ["C", 0.0, 0.3333, 0.1264], ["Si", 0.1667, 0.6667, 0.1686], ["Si", 0.3333, 0.0, 0.1686], ["Si", 0.1667, 0.1667, 0.1686], ["Si", 0.3333, 0.5, 0.1686], ["Si", 0.5, 0.8333, 0.1686], ["Si", 0.5, 0.3333, 0.1686], ["Si", 0.6667, 0.6667, 0.1686], ["Si", 0.8333, 0.0, 0.1686], ["Si", 0.6667, 0.1667, 0.1686], ["Si", 0.8333, 0.5, 0.1686], ["Si", 0.0, 0.8333, 0.1686], ["Si", 0.0, 0.3333, 0.1686], ["C", 1.0, 0.5, 0.1825], ["C", 0.1667, 0.8333, 0.1825], ["C", 0.0, 0.0, 0.1825], ["C", 0.1667, 0.3333, 0.1825], ["C", 0.3333, 0.6667, 0.1825], ["C", 0.3333, 0.1667, 0.1825], ["C", 0.5, 0.5, 0.1825], ["C", 0.6667, 0.8333, 0.1825], ["C", 0.5, 1.0, 0.1825], ["C", 0.6667, 0.3333, 0.1825], ["C", 0.8333, 0.6667, 0.1825], ["C", 0.8333, 0.1667, 0.1825], ["Si", 1.0, 0.5, 0.2247], ["Si", 0.1667, 0.8333, 0.2247], ["Si", 0.0, 0.0, 0.2247], ["Si", 0.1667, 0.3333, 0.2247], ["Si", 0.3333, 0.6667, 0.2247], ["Si", 0.3333, 0.1667, 0.2247], ["Si", 0.5, 0.5, 0.2247], ["Si", 0.6667, 0.8333, 0.2247], ["Si", 0.5, 1.0, 0.2247], ["Si", 0.6667, 0.3333, 0.2247], ["Si", 0.8333, 0.6667, 0.2247], ["Si", 0.8333, 0.1667, 0.2247], ["C", 0.1667, 0.6667, 0.2388], ["C", 0.3333, 0.0, 0.2388], ["C", 0.1667, 0.1667, 0.2388], ["C", 0.3333, 0.5, 0.2388], ["C", 0.5, 0.8333, 0.2388], ["C", 0.5, 0.3333, 0.2388], ["C", 0.6667, 0.6667, 0.2388], ["C", 0.8333, 0.0, 0.2388], ["C", 0.6667, 0.1667, 0.2388], ["C", 0.8333, 0.5, 0.2388], ["C", 0.0, 0.8333, 0.2388], ["C", 0.0, 0.3333, 0.2388], ["H", 0.1667, 0.6667, 0.2627], ["H", 0.3333, 0.0, 0.2627], ["H", 0.1667, 0.1667, 0.2627], ["H", 0.3333, 0.5, 0.2627], ["H", 0.5, 0.8333, 0.2627], ["H", 0.5, 0.3333, 0.2627], ["H", 0.6667, 0.6667, 0.2627], ["H", 0.8333, 0.0, 0.2627], ["H", 0.6667, 0.1667, 0.2627], ["H", 0.8333, 0.5, 0.2627], ["H", 0.0, 0.8333, 0.2627], ["H", 0.0, 0.3333, 0.2627], ["Zr", 0.2076, 0.1387, 0.8106], ["O", 0.8234, 0.674, 0.6496], ["O", 0.5301, 0.815, 0.7444], ["O", 0.1793, 0.8333, 0.6486], ["O", 0.0456, 0.7638, 0.8255], ["La", 0.2688, 0.5068, 0.7488], ["O", 0.5064, 0.1864, 0.8452], ["O", 0.1597, 0.8588, 0.9636], ["O", 0.7789, 0.6134, 0.9084], ["Zr", 0.1631, 0.6408, 0.6767], ["O", 0.6706, 0.3338, 0.964], ["O", 0.0214, 0.6287, 0.7103], ["O", 0.2882, 0.1023, 0.7039], ["O", 0.5062, 0.4955, 0.9619], ["Zr", 0.894, 0.4765, 0.741], ["O", 0.0759, 0.6741, 0.8856], ["O", 0.6269, 0.8784, 0.8187], ["O", 0.0403, 0.463, 0.7701], ["O", 0.9741, 0.9423, 0.7142], ["O", 0.7264, 0.4063, 0.7061], ["O", 0.7016, 0.8265, 0.904], ["O", 0.6882, 0.6912, 0.6983], ["O", 0.6713, 0.3387, 0.6495], ["Zr", 0.4838, 0.8585, 0.7834], ["O", 0.6308, 0.9975, 0.8732], ["O", 0.8254, 0.1556, 0.9625], ["O", 0.7854, 0.4402, 0.867], ["O", 0.0063, 0.5033, 0.6487], ["Zr", 0.5934, 0.2598, 0.8028], ["La", 0.8609, 0.9997, 0.8687], ["Zr", 0.4829, 0.7887, 0.8541], ["Zr", 0.6799, 0.3982, 0.9229], ["O", 0.4691, 0.9763, 0.964], ["Zr", 0.1189, 0.6579, 0.8014], ["O", 0.5235, 0.4148, 0.8944], ["Zr", 0.0683, 0.8412, 0.8685], ["O", 0.8455, 0.775, 0.8527], ["O", 0.1777, 0.3296, 0.6487], ["La", 0.1382, 0.8614, 0.7354], ["O", 0.2539, 0.9663, 0.9031], ["La", 0.218, 0.7315, 0.9295], ["O", 0.5112, 0.004, 0.6468], ["La", 0.5007, 0.2376, 0.7346], ["O", 0.0079, 0.5142, 0.964], ["O", 0.2991, 0.8423, 0.6989], ["La", 0.5986, 0.9559, 0.9282], ["O", 0.2061, 0.3257, 0.7962], ["La", 0.8869, 0.8315, 0.7959], ["O", 0.9925, 0.0561, 0.8234], ["Zr", 0.9405, 0.1156, 0.7259], ["Zr", 0.9942, 0.4621, 0.8738], ["O", 0.3327, 0.7715, 0.8258], ["O", 0.7113, 0.372, 0.7663], ["O", 0.9065, 0.2406, 0.865], ["O", 0.9884, 0.9202, 0.9048], ["La", 0.9576, 0.2538, 0.8047], ["Zr", 0.6819, 0.5715, 0.8642], ["O", 0.2401, 0.217, 0.9093], ["Zr", 0.1755, 0.0419, 0.9363], ["O", 0.4124, 0.2744, 0.788], ["O", 0.004, 0.9996, 0.6478], ["La", 0.362, 0.4786, 0.9238], ["Zr", 0.6531, 0.5127, 0.6778], ["O", 0.5522, 0.106, 0.6991], ["O", 0.1525, 0.2674, 0.717], ["O", 0.1567, 0.3316, 0.9622], ["O", 0.3371, 0.6536, 0.962], ["O", 0.3289, 0.1676, 0.9646], ["O", 0.7434, 0.2299, 0.8217], ["Zr", 0.276, 0.2826, 0.6813], ["O", 0.4063, 0.7524, 0.8985], ["O", 0.5067, 0.6077, 0.8529], ["O", 0.0688, 0.4953, 0.8322], ["O", 0.6295, 0.4825, 0.8216], ["O", 0.1235, 0.4578, 0.909], ["O", 0.9881, 0.9834, 0.9626], ["O", 0.1253, 0.9815, 0.7795], ["O", 0.2787, 0.5787, 0.7018], ["Zr", 0.8479, 0.8708, 0.6764], ["O", 0.7785, 0.0106, 0.6957], ["Zr", 0.3557, 0.0117, 0.6715], ["O", 0.5075, 0.0676, 0.7792], ["O", 0.8893, 0.0693, 0.7671], ["Zr", 0.3688, 0.1874, 0.8787], ["O", 0.5529, 0.1944, 0.9028], ["O", 0.9623, 0.6684, 0.7688], ["O", 0.4946, 0.4832, 0.6482], ["O", 0.4294, 0.6119, 0.7887], ["La", 0.5199, 0.8116, 0.693], ["Zr", 0.8179, 0.7917, 0.9347], ["O", 0.462, 0.3985, 0.7043], ["O", 0.8321, 0.1834, 0.6473], ["O", 0.3359, 0.6828, 0.6479], ["Zr", 0.6855, 0.2064, 0.8663], ["O", 0.2644, 0.755, 0.7683], ["O", 0.8352, 0.3366, 0.9128], ["O", 0.8305, 0.6595, 0.9651], ["O", 0.3297, 0.1675, 0.6474], ["O", 0.6802, 0.8327, 0.9632], ["Zr", 0.4256, 0.461, 0.8149], ["O", 0.2115, 0.0291, 0.8495], ["Zr", 0.9832, 0.3426, 0.9432], ["Zr", 0.75, 0.2341, 0.6814], ["O", 0.8884, 0.2906, 0.7179], ["O", 0.322, 0.3007, 0.8464], ["O", 0.674, 0.837, 0.648]]}, "definitions": "The barrier for holes is the channel's valence edge less the insulator's, and that for electrons is the insulator's conduction edge less the channel's. By our own rule, the glass's valence edge passes over one filled level for every 20 anions, which in oxides usually puts it 0.2 to 0.7 eV under the highest, and with nitrogen can put it further. Its conduction edge passes over up to as many empty levels that are spread over fewer than ten atoms.", "run_times": ["r²SCAN and HSE06 on the channel's crystal (8 atoms): 8 s on 16 vCPUs (Intel Xeon).", "melt, quench and vibrations of the glass with PET-MAD, 6 runs (97 atoms): 1,274 to 2,112 s each on 4 vCPUs (AMD EPYC, Intel Xeon).", "r²SCAN relaxation of the glass in the DFT code, 6 runs (97 atoms): 145 to 419 s each on 16 vCPUs (AMD EPYC).", "levels of the glass in the DFT code, once with HSE06 and twice with dielectric-dependent PBE0, 6 runs (97 atoms): 240 to 477 s each on 16 vCPUs (AMD EPYC, Intel Xeon).", "melt and quench of the insulator on the channel with PET-MAD, 10 runs (274 atoms): 1,024 to 1,807 s each on 16 vCPUs (AMD EPYC).", "r²SCAN relaxation of the stack in the DFT code, 10 runs (370 atoms): 224 to 749 s each on 16 vCPUs (AMD EPYC, Intel Xeon)."]}